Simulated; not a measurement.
{"subject": "A step of wet etching: the Si–Si bond of SiH₂–Si on an edge of a ten-atom cage cut from silicon and capped with H, as on a (100) face, attacked in water by water, with 3 further water molecules", "context": "The cluster is a free molecule that stands for one site of silicon, with no lattice to hold it. The etchant is met in rinses and every aqueous bath. Clusters and etchants are crossed systematically, so this needn't be a workable etch, and one step's rate isn't a film's etch rate.", "cluster_smiles": "[SiH2]1[SiH]2[SiH2][SiH]3[SiH2][SiH]1[SiH2][SiH:2]([SiH2]2)[SiH2:1]3", "etchant_smiles": "[OH2:3]", "numbered_atoms": "1 is the centre, 2 leaves it, and 3 or an atom like it attacks. Protons on N, O, S and halogens are free to move, so the names are of the starting forms.", "total_charge": 0, "method": {"search": "A learned potential (OrbMol-v2), with a correction for the solvent that we fitted to DFT, searched at random for the complexes, intermediates and saddles, with protons passing directly or by way of the other molecules. It kept only paths on which the named etchant breaks the named bond, though a water may bind the centre too, and which leave the cluster's other bonds whole. So an attack by another of the molecules, on another bond or on a capping group may be faster. Most of that search ran on a quicker network that we taught to copy the potential, which then refined the lowest. All structures are closed shells, so no path by way of radicals, or of the solid's own electrons and holes, was searched.", "structures_and_vibrations": "B3LYP-D4 in PySCF, in a C-PCM continuum of water with SMD's radii (but at least 2 Å for metals), then converged the lowest candidates, followed each saddle downhill to both its ends by relaxations in short steps, and gave the vibrations, by differences of its forces. Its basis is def2-SVP on H to F, and def2-TZVP on heavier atoms without the main groups' f functions, with diffuse functions on N, chalcogens and halogens. Every structure, vibration and energy here is from DFT or beyond. ", "energies": "Final energies are single points by PySCF, in the def2-TZVPD basis with density fitting, in SMD's continuum of water at 25 °C, with SMD18's radii for Br and I and at least 2 Å for each metal. Elements past Kr have def2's scalar-relativistic core potentials, and there is no other relativity, no spin–orbit coupling and no counterpoise correction. The second continuum is C-PCM, with 1.2 times the van der Waals radii (1.32 Å for H, and at least 2.4 Å for metals) and no surface tensions. The values in a vacuum are on the same structures. There most ions with two or more negative charges don't bind their last electrons, which only the basis holds in. CCSD(T) is a composite estimate of its basis limit in a vacuum, with ωB97M-V's solvation energy added: Hartree–Fock in quadruple zeta, MP2's correlation extrapolated from triple and quadruple zeta (both by PySCF), and Psi4's DLPNO-CCSD(T) less its local MP2 in triple zeta, with its normal cut-offs, but for a tight one on pairs and looser ones on triples. The bases are jun-cc-pV(n+d)Z for H, B to F and Al to Cl, cc-pwCVnZ for the d block, and aug-cc-pwCVnZ less its highest diffuse shell for the heavier p block, with core potentials from Cu on. The d block's outer cores and the heavier p block's d shells are correlated, and other cores are frozen. On 14 small reactions of ours, the local approximation was 0.014 eV (0.6% of their mean size) from canonical CCSD(T) on average, and at most 0.04 eV (3%), and bound every complex a little too weakly.", "charges_and_bond_orders": "Charges, Wiberg's bond orders (both in intrinsic atomic orbitals) and frontier levels are ωB97M-V's in SMD. Atoms are numbered by their lines in that point's own structure, and angles are in degrees.", "free_energies": "A free energy adds to each method's energy the zero-point and thermal terms of a rigid rotor and harmonic oscillator, with Grimme's free-rotor entropy for soft modes, at 1 mol/L. Each state is the lowest arrangement that was found for it, with no symmetry number or entropy of conformers, so values are for one bond. Changes of conformer and of hydrogen bonds, the moves of protons away from an intermediate's centre or within the reactants' and products' complexes, and a metal's uptake of water are all taken to be fast.", "barriers_and_rates": "The barrier is the largest rise in free energy along the path, from the separate reactants, their complex, or any intermediate that is reached before that rise's top. B3LYP-D4, with estimated thermal terms, judges which minima off the path are so reached. But where such a minimum seemed deep enough to raise the barrier, and its way in lay within about 30 kJ/mol of that top, ωB97M-V at 25 °C settles it for all methods. Every method's barrier is along the path that is lowest by ωB97M-V, which needn't be its own lowest. Rates are Eyring's, with no tunnelling or recrossing. The continuum is that of pure water at 25 °C at every temperature, which is a rough stand-in for a hot or concentrated bath, and its own entropy is counted in the energy. Bringing molecules together costs a gas's entropy here, so a barrier from the separate reactants probably grows too fast with temperature, by roughly 15 kJ/mol in 100 K, and these rates give no reliable activation energy."}, "known_errors": "These calculations missed their check against measurements, in every method. On 31 measured rates of molecules in water, ωB97M-V's barriers are 13 kJ/mol (17%) off on average, which is over a hundredfold in rate. It orders 49 of 53 clearly different pairs of molecules' rates rightly, but its differences are about as far off as the measured ones are large. Against 19 etch rates of Si, Ge and their compounds, each taken as one site's barrier, it's 27 kJ/mol (30%) off, and orders only 16 of 21 clear pairs rightly, so it doesn't predict selectivities. Its 22 activation energies are 30 kJ/mol (51%) too low on average. No molecule tested an oxidation, fluoride's attack on Si, or any bond of Si or Ge but Si–O, and nothing tested HfO₂, ZrO₂, a low-k film or any III–V compound but AlN. For Si–Si and Si–H bonds, ωB97M-V's barriers are 4 kJ/mol (5%) off on average against five etch rates of silicon, in baths with no oxidant. In our own tests, three new searches in place of the one, with an earlier and less thorough way of following them up, moved 102 barriers by 4 kJ/mol (6%) on average, 13 of them by over 10, and by at most 26. Converging and vibrating the structures again in a triple-zeta basis on every atom moved 21 smaller cases' barriers by 1.2 kJ/mol (1.4%) on average, and by at most 4. The forces leave out the grid's response. Adding it, on a finer grid, moved 34 structures' free energies by 0.3 kJ/mol on average (0.4% of a typical barrier), and by at most 3.", "separate_reactants": {"about": "The zero of every level is the cluster alone at 1 mol/L, and the etchant together with its waters at 13.8 mol/L, which is pure water's 55.3 shared among such clusters, each in the continuum.", "cluster": {"centre": "Si10", "centre's_charge": 0.24, "centre's_neighbours": [{"atoms": "Si10–Si8", "group": "SiH(Si)(Si), which leaves", "length_ang": 2.347, "bond_order": 0.99, "charge": 0.03}, {"atoms": "Si10–Si4", "group": "SiH(Si)(Si)", "length_ang": 2.348, "bond_order": 0.99, "charge": 0.03, "angle_from_the_leaving_atom": 110}, {"atoms": "Si10–H25", "group": "H", "length_ang": 1.49, "bond_order": 0.96, "charge": -0.1, "angle_from_the_leaving_atom": 110}, {"atoms": "Si10–H26", "group": "H", "length_ang": 1.49, "bond_order": 0.96, "charge": -0.1, "angle_from_the_leaving_atom": 110}], "highest_filled_eV": -9.508, "lowest_empty_eV": 0.382}, "etchant_with_its_waters": {"molecules": "4 H₂O", "highest_filled_eV": -11.552}}, "mechanism": "direct: no adduct of the new group was found to lie on the path", "lowest_path_found": [{"point": "the reactants' complex", "molecules": "Si₁₀H₁₆ + 4 H₂O", "free_energy_at_25_C_kJ_per_mol": {"ωB97M-V": 20.8, "PBE0-D3(BJ)": 18.7, "r²SCAN-D4": 20.8, "LC-ωPBE-D3(BJ)": 18.7, "ωB97M-V in C-PCM": 30.2}, "energy_without_thermal_terms_by_ωB97M-V_kJ_per_mol": -22.9, "centre": "Si10", "centre's_charge": 0.24, "centre's_neighbours": [{"atoms": "Si10–Si8", "group": "SiH(Si)(Si), which leaves", "length_ang": 2.347, "bond_order": 0.99, "charge": 0.03}, {"atoms": "Si10–Si4", "group": "SiH(Si)(Si)", "length_ang": 2.347, "bond_order": 0.99, "charge": 0.03, "angle_from_the_leaving_atom": 110}, {"atoms": "Si10–H29", "group": "H", "length_ang": 1.49, "bond_order": 0.96, "charge": -0.1, "angle_from_the_leaving_atom": 110}, {"atoms": "Si10–H30", "group": "H", "length_ang": 1.489, "bond_order": 0.96, "charge": -0.1, "angle_from_the_leaving_atom": 110}]}, {"point": "held point 1", "what": "No lower saddle was found for this part, in which Si10–O11 forms, Si10–Si8 breaks, H32 moves from O11 to O14 and H37 moves from O14 to O13. In its place this is the structure relaxed with Si8–Si10 held apart, from which DFT falls to the bonded side when it's let go.", "force_left_on_that_bond_eV_per_ang": 0.11, "free_energy_at_25_C_kJ_per_mol": {"ωB97M-V": 121.6, "PBE0-D3(BJ)": 126.8, "r²SCAN-D4": 120.3, "LC-ωPBE-D3(BJ)": 144.1, "ωB97M-V in C-PCM": 133.6}, "energy_without_thermal_terms_by_ωB97M-V_kJ_per_mol": 78.4, "centre": "Si10", "centre's_charge": 0.84, "centre's_neighbours": [{"atoms": "Si10–Si8", "group": "SiH(Si)(Si), which leaves", "length_ang": 3.816, "bond_order": 0.07, "charge": -0.42}, {"atoms": "Si10–Si4", "group": "SiH(Si)(Si)", "length_ang": 2.35, "bond_order": 0.96, "charge": -0.02, "angle_from_the_leaving_atom": 84}, {"atoms": "Si10–O11", "group": "OH", "length_ang": 1.695, "bond_order": 0.69, "charge": -0.87, "hydrogen_bonds_accepted": 1, "angle_from_the_leaving_atom": 165}, {"atoms": "Si10–H29", "group": "H", "length_ang": 1.483, "bond_order": 0.91, "charge": -0.17, "angle_from_the_leaving_atom": 72}, {"atoms": "Si10–H30", "group": "H", "length_ang": 1.477, "bond_order": 0.93, "charge": -0.15, "angle_from_the_leaving_atom": 66}]}, {"point": "intermediate 1", "what": "an intermediate with the bond broken and a new group on the centre", "molecules": "Si₁₀H₁₇O⁻ + H₃O⁺ + 2 H₂O", "free_energy_at_25_C_kJ_per_mol": {"ωB97M-V": 102.1, "PBE0-D3(BJ)": 101.2, "r²SCAN-D4": 96.5, "LC-ωPBE-D3(BJ)": 120.8, "ωB97M-V in C-PCM": 113.7}, "energy_without_thermal_terms_by_ωB97M-V_kJ_per_mol": 60.0, "centre": "Si10", "centre's_charge": 0.87, "centre's_neighbours": [{"atoms": "Si10–Si8", "group": "SiH(Si)(Si), which leaves", "length_ang": 4.265, "bond_order": 0, "charge": -0.39}, {"atoms": "Si10–Si4", "group": "SiH(Si)(Si)", "length_ang": 2.347, "bond_order": 0.96, "charge": -0.03, "angle_from_the_leaving_atom": 75}, {"atoms": "Si10–O13", "group": "OH", "length_ang": 1.672, "bond_order": 0.72, "charge": -0.87, "hydrogen_bonds_accepted": 1, "angle_from_the_leaving_atom": 41}, {"atoms": "Si10–H29", "group": "H", "length_ang": 1.486, "bond_order": 0.93, "charge": -0.15, "angle_from_the_leaving_atom": 133}, {"atoms": "Si10–H30", "group": "H", "length_ang": 1.489, "bond_order": 0.91, "charge": -0.17, "angle_from_the_leaving_atom": 114}]}, {"point": "saddle 1", "what": "Between the two ends of its descents, H35 moves from O13 to Si8 and H36 moves from O14 to O13.", "unstable_mode_per_cm": "1114i", "that_mode_mostly_changes": ["O13–H35", "Si8–H35"], "free_energy_at_25_C_kJ_per_mol": {"ωB97M-V": 105.5, "PBE0-D3(BJ)": 97.8, "r²SCAN-D4": 85.1, "LC-ωPBE-D3(BJ)": 117.2, "ωB97M-V in C-PCM": 116.2}, "energy_without_thermal_terms_by_ωB97M-V_kJ_per_mol": 79.3, "centre": "Si10", "centre's_charge": 0.88, "centre's_neighbours": [{"atoms": "Si10–Si8", "group": "SiH(Si)(Si), which leaves", "length_ang": 4.212, "bond_order": 0, "charge": -0.2}, {"atoms": "Si10–Si4", "group": "SiH(Si)(Si)", "length_ang": 2.353, "bond_order": 0.95, "charge": -0.04, "angle_from_the_leaving_atom": 78}, {"atoms": "Si10–O13", "group": "OH", "length_ang": 1.648, "bond_order": 0.79, "charge": -0.93, "hydrogen_bonds_accepted": 1, "angle_from_the_leaving_atom": 38}, {"atoms": "Si10–H29", "group": "H", "length_ang": 1.492, "bond_order": 0.91, "charge": -0.17, "angle_from_the_leaving_atom": 130}, {"atoms": "Si10–H30", "group": "H", "length_ang": 1.492, "bond_order": 0.9, "charge": -0.18, "angle_from_the_leaving_atom": 119}], "other_changing_bonds": [{"atoms": "Si8–H35", "length_ang": 1.833, "bond_order": 0.55}, {"atoms": "O13–H35", "length_ang": 1.262, "bond_order": 0.37}, {"atoms": "O13–H36", "length_ang": 1.376, "bond_order": 0.28}, {"atoms": "O14–H36", "length_ang": 1.085, "bond_order": 0.56}], "other_imaginary_modes_counted_as_real_per_cm": ["8i"]}, {"point": "the products' complex", "molecules": "Si₁₀H₁₈O + 3 H₂O", "free_energy_at_25_C_kJ_per_mol": {"ωB97M-V": -26.7, "PBE0-D3(BJ)": -9.5, "r²SCAN-D4": -21.9, "LC-ωPBE-D3(BJ)": -12.3, "ωB97M-V in C-PCM": -23.3}, "energy_without_thermal_terms_by_ωB97M-V_kJ_per_mol": -65.1, "centre": "Si10", "centre's_charge": 0.9, "centre's_neighbours": [{"atoms": "Si10–Si8", "group": "SiH₂(Si)(Si), which leaves", "length_ang": 6.581, "bond_order": 0, "charge": 0.21}, {"atoms": "Si10–Si4", "group": "SiH(Si)(Si)", "length_ang": 2.354, "bond_order": 0.94, "charge": -0.04}, {"atoms": "Si10–O13", "group": "OH", "length_ang": 1.662, "bond_order": 0.75, "charge": -0.91, "hydrogen_bonds_accepted": 1}, {"atoms": "Si10–H29", "group": "H", "length_ang": 1.485, "bond_order": 0.93, "charge": -0.15}, {"atoms": "Si10–H30", "group": "H", "length_ang": 1.49, "bond_order": 0.91, "charge": -0.16}]}], "barrier": {"at_25_C_kJ_per_mol": {"ωB97M-V": 121.6, "PBE0-D3(BJ)": 126.8, "r²SCAN-D4": 120.3, "LC-ωPBE-D3(BJ)": 144.1, "ωB97M-V in C-PCM": 133.6}, "range_over_the_methods_kJ_per_mol": 23.8, "that_range_as_percent_of_ωB97M-V's_barrier": 20, "by_ωB97M-V_it_runs": "from the separate reactants to held point 1", "its_parts_by_ωB97M-V_kJ_per_mol": {"energy_in_a_vacuum": 154.5, "the_continuum": -76.2, "zero_point_energy": -0.3, "thermal_enthalpy": -0.3, "minus_T_times_entropy": 43.9}}, "rates": [{"celsius": 25, "barrier_by_ωB97M-V_kJ_per_mol": 121.6, "log10_of_the_rate_per_second_in_pure_water": {"ωB97M-V": -8.5, "PBE0-D3(BJ)": -9.4, "r²SCAN-D4": -8.3, "LC-ωPBE-D3(BJ)": -12.5, "ωB97M-V in C-PCM": -10.6}}, {"celsius": 80, "barrier_by_ωB97M-V_kJ_per_mol": 130.8, "log10_of_the_rate_per_second_in_pure_water": {"ωB97M-V": -6.5, "PBE0-D3(BJ)": -7.2, "r²SCAN-D4": -6.3, "LC-ωPBE-D3(BJ)": -9.8, "ωB97M-V in C-PCM": -8.3}}, {"celsius": 160, "barrier_by_ωB97M-V_kJ_per_mol": 144.4, "log10_of_the_rate_per_second_in_pure_water": {"ωB97M-V": -4.5, "PBE0-D3(BJ)": -5.1, "r²SCAN-D4": -4.3, "LC-ωPBE-D3(BJ)": -7.2, "ωB97M-V in C-PCM": -5.9}}], "another_path": {"mechanism": "associative: the centre takes a new group, and the bond breaks afterwards", "points": ["the reactants' complex", {"point": "saddle 2", "what": "Between the two ends of its descents, Si10–O13 forms, H33 moves from O12 to O14 and H36 moves from O13 to O12.", "unstable_mode_per_cm": "424i", "that_mode_mostly_changes": ["O12–H33", "O14–H33"], "free_energy_at_25_C_kJ_per_mol": {"ωB97M-V": 112.0, "PBE0-D3(BJ)": 103.4, "r²SCAN-D4": 96.8, "LC-ωPBE-D3(BJ)": 118.4, "ωB97M-V in C-PCM": 121.0}, "energy_without_thermal_terms_by_ωB97M-V_kJ_per_mol": 66.5, "note": "By ωB97M-V, with the thermal terms, it lies under a neighbouring minimum, and so is no barrier from that side.", "centre": "Si10", "centre's_charge": 0.56, "centre's_neighbours": [{"atoms": "Si10–Si8", "group": "SiH(Si)(Si), which leaves", "length_ang": 2.355, "bond_order": 0.94, "charge": -0.01}, {"atoms": "Si10–Si4", "group": "SiH(Si)(Si)", "length_ang": 2.547, "bond_order": 0.7, "charge": -0.12, "angle_from_the_leaving_atom": 95}, {"atoms": "Si10–O13", "group": "OH", "length_ang": 1.883, "bond_order": 0.39, "charge": -0.85, "hydrogen_bonds_accepted": 2, "angle_from_the_leaving_atom": 93}, {"atoms": "Si10–H29", "group": "H", "length_ang": 1.493, "bond_order": 0.9, "charge": -0.16, "angle_from_the_leaving_atom": 119}, {"atoms": "Si10–H30", "group": "H", "length_ang": 1.494, "bond_order": 0.89, "charge": -0.17, "angle_from_the_leaving_atom": 120}], "other_changing_bonds": [{"atoms": "O12–H33", "length_ang": 1.268, "bond_order": 0.37}, {"atoms": "O12–H36", "length_ang": 1.025, "bond_order": 0.66}, {"atoms": "O13–H36", "length_ang": 1.563, "bond_order": 0.18}, {"atoms": "O14–H33", "length_ang": 1.158, "bond_order": 0.47}]}, {"point": "intermediate 2", "what": "an adduct", "molecules": "Si₁₀H₁₇O⁻ + H₃O⁺ + 2 H₂O", "free_energy_at_25_C_kJ_per_mol": {"ωB97M-V": 113.2, "PBE0-D3(BJ)": 105.8, "r²SCAN-D4": 99.5, "LC-ωPBE-D3(BJ)": 121.0, "ωB97M-V in C-PCM": 122.9}, "energy_without_thermal_terms_by_ωB97M-V_kJ_per_mol": 64.8, "centre": "Si10", "centre's_charge": 0.57, "centre's_neighbours": [{"atoms": "Si10–Si8", "group": "SiH(Si)(Si), which leaves", "length_ang": 2.355, "bond_order": 0.94, "charge": -0.01}, {"atoms": "Si10–Si4", "group": "SiH(Si)(Si)", "length_ang": 2.56, "bond_order": 0.69, "charge": -0.13, "angle_from_the_leaving_atom": 94}, {"atoms": "Si10–O13", "group": "OH", "length_ang": 1.867, "bond_order": 0.4, "charge": -0.86, "hydrogen_bonds_accepted": 2, "angle_from_the_leaving_atom": 94}, {"atoms": "Si10–H29", "group": "H", "length_ang": 1.493, "bond_order": 0.9, "charge": -0.16, "angle_from_the_leaving_atom": 119}, {"atoms": "Si10–H30", "group": "H", "length_ang": 1.494, "bond_order": 0.89, "charge": -0.17, "angle_from_the_leaving_atom": 120}]}, {"point": "held point 2", "what": "No lower saddle was found for this part, in which Si10–Si8 breaks. In its place this is the structure relaxed with Si8–Si10 held apart, from which DFT falls to the bonded side when it's let go.", "force_left_on_that_bond_eV_per_ang": 0.1, "free_energy_at_25_C_kJ_per_mol": {"ωB97M-V": 125.0, "PBE0-D3(BJ)": 129.8, "r²SCAN-D4": 124.2, "LC-ωPBE-D3(BJ)": 149.2, "ωB97M-V in C-PCM": 138.9}, "energy_without_thermal_terms_by_ωB97M-V_kJ_per_mol": 82.3, "centre": "Si10", "centre's_charge": 0.87, "centre's_neighbours": [{"atoms": "Si10–Si8", "group": "SiH(Si)(Si), which leaves", "length_ang": 4.217, "bond_order": 0.03, "charge": -0.44}, {"atoms": "Si10–Si4", "group": "SiH(Si)(Si)", "length_ang": 2.355, "bond_order": 0.96, "charge": -0.04, "angle_from_the_leaving_atom": 76}, {"atoms": "Si10–O13", "group": "OH", "length_ang": 1.687, "bond_order": 0.71, "charge": -0.87, "hydrogen_bonds_accepted": 1, "angle_from_the_leaving_atom": 157}, {"atoms": "Si10–H29", "group": "H", "length_ang": 1.489, "bond_order": 0.91, "charge": -0.16, "angle_from_the_leaving_atom": 89}, {"atoms": "Si10–H30", "group": "H", "length_ang": 1.473, "bond_order": 0.93, "charge": -0.15, "angle_from_the_leaving_atom": 57}], "other_imaginary_modes_counted_as_real_per_cm": ["27i"]}, "intermediate 1", "saddle 1", "the products' complex"], "barrier_at_25_C_kJ_per_mol": {"ωB97M-V": 125.0, "PBE0-D3(BJ)": 129.8, "r²SCAN-D4": 124.2, "LC-ωPBE-D3(BJ)": 149.2, "ωB97M-V in C-PCM": 138.9}}, "net_reaction": {"about": "That bond's reaction with the neutral reagent, between separate molecules in the continuum with no explicit water, each at 1 mol/L but for water, which is pure. Against eight measured equilibria, ωB97M-V's net reactions are 28 kJ/mol (109%) too favourable for the four in which HF replaces a borate's OH, and 6 (47%) off on average for the rest.", "smiles": "O + [SiH2]1[SiH]2[SiH2][SiH]3[SiH2][SiH]1[SiH2][SiH]([SiH2]2)[SiH2]3 >> O[SiH2][SiH]1[SiH2][SiH]2[SiH2][SiH2][SiH2][SiH]([SiH2]1)[SiH2]2", "free_energy_at_25_C_kJ_per_mol": {"ωB97M-V": -30.1, "PBE0-D3(BJ)": -11.1, "r²SCAN-D4": -24.7, "LC-ωPBE-D3(BJ)": -14.2, "CCSD(T)": -21.5, "ωB97M-V in C-PCM": -32.1}, "energy_without_thermal_terms_by_ωB97M-V_kJ_per_mol": -50.3}, "starts_in_the_search": 8440, "doubts": ["Some of these results are doubtful; see the notes after them."], "series": ["A bond on an edge of a ten-atom cage cut from silicon and capped with H, as on a (100) face, in which what changes is the centre's groups", "Si–Si bonds of a centre with H in cages cut from silicon, in which what changes is the site", "MH₂–M′ in a ten-atom cage, as on a (100) face, in which what changes is the elements", "SiH₂–Si on an edge of a ten-atom cage cut from silicon and capped with H, as on a (100) face with each etchant"], "notes_on_the_results": {"doubts": ["The highest point of the climb is held point 1, and no saddle, so the barrier is only a rough one."]}, "run_times": ["search by a learned potential (OrbMol-v2) plus a model of solvation (38 atoms): 765 s on 32 vCPUs (Intel Xeon).", "convergence of saddles, with the descents to their ends, by B3LYP-D4 in C-PCM water, in PySCF, 4 runs (38 atoms): 1,992 to 6,234 s each on 16 vCPUs (AMD EPYC).", "relaxation of the lowest candidates by B3LYP-D4 in C-PCM water, in PySCF, 7 runs (26 to 38 atoms): 52 to 1,658 s each on 16 vCPUs (AMD EPYC, Intel Xeon).", "vibrations by B3LYP-D4 in C-PCM water, in PySCF, 18 runs (26 to 38 atoms): 543 to 1,997 s each on 32 vCPUs (AMD EPYC, Intel Xeon).", "search by a learned potential (OrbMol-v2) plus a model of solvation, 3 runs (12 to 29 atoms): 37 to 287 s each on 16 vCPUs (AMD EPYC, Intel Xeon).", "relaxation of the lowest candidates by B3LYP-D4 in C-PCM water, in PySCF, 2 runs (3 to 12 atoms): 17 to 133 s each on 4 vCPUs (AMD EPYC).", "vibrations by B3LYP-D4 in C-PCM water, in PySCF, 2 runs (3 to 12 atoms): 7 to 235 s each on 4 vCPUs (AMD EPYC, Intel Xeon).", "search by a learned potential (OrbMol-v2) plus a model of solvation (3 atoms): 10 s on 4 vCPUs (AMD EPYC).", "def2-TZVPD single points in PySCF, in four functionals in SMD water, and in ωB97M-V also in C-PCM and a vacuum, 9 runs (29 to 38 atoms): 699 to 1,984 s each on 8 vCPUs (AMD EPYC, Intel Xeon).", "def2-TZVPD single points in PySCF, in four functionals in SMD water, and in ωB97M-V also in C-PCM and a vacuum, 3 runs (3 to 26 atoms): 18 to 874 s each on 4 vCPUs (AMD EPYC)."]}